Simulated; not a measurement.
{"formula": "Ni2RhAu", "space_group": "P4/mmm", "property": "Bader charges", "method": {"name": "r²SCAN, with Bader's analysis of the density", "program": "our DFT code", "known_error": "In our tests on over 100 crystals, our DFT code's and VASP's mean charges of an element differed by 0.01 e in the median, and by about 0.3 e at most, in perchlorates, where our DFT code's match a calculation with all the electrons."}, "notes": ["A Bader charge is not an oxidation state: in a salt it's usually smaller, and in an alloy it also counts how the atoms share the space.", "Our own script averages the atoms' charges, and gives any maximum of the density on a bond between two like atoms of a non-metal or metalloid to those atoms.", "Electrons between the atoms, as in an electride, count as an atom's unless the density has a maximum there.", "The values leave out spin–orbit coupling.", "The remaining notes are on the crystal's structure and ground state.", "The magnetic orders were compared without spin–orbit coupling, which is strong on Rh, and can change which is lowest.", "r²SCAN can give a metal moments that are too large, or that the real one lacks, and can choose the wrong order."], "caution": "The crystal's structure or ground state is in some doubt; see the notes after the results.", "structure": {"cell": {"a": 2.711, "c": 7.216}, "sites": [["Ni", "2g", 0, 0, 0.2349], ["Rh", "1c", 0.5, 0.5, 0], ["Au", "1d", 0.5, 0.5, 0.5]], "relaxed_in": "r²SCAN", "starting_structure": "a calculated one from the Alexandria database"}, "values": {"mean_charges_e": {"Ni": 0.26, "Rh": -0.2, "Au": -0.33}, "mean_basin_volumes_Å3": {"Ni": 10.7, "Rh": 14.7, "Au": 16.9}}, "ground_state": {"method": "r²SCAN", "program": "our DFT code", "energy_above_hull_meV_per_atom": 74, "magnetic_order": "ferromagnetic", "kind_of_order_is_decided_in_this_method": false}, "notes_on_the_results": {"notes": ["The remaining notes are on the crystal's structure and ground state.", "The magnetic order is undecided, since the lowest states are too close to rank with confidence."]}, "run_times": {"this_property": ["Our DFT code, r²SCAN single point with Bader charges (4 atoms, 3,888 k-points, spin-polarised): 90 s on 4 vCPUs (AMD EPYC)."]}}